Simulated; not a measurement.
{"formula": "K2Pb2Te2Se", "space_group": "C2/m", "property": "effective masses", "method": {"name": "r²SCAN+rVV10 without spin–orbit coupling or phonons, as the bare bands' conductivity masses, averaged over each edge's carriers at 300 K", "program": "The DFT code and BoltzTraP2 26.3.1", "known_error": "Without spin–orbit coupling, masses in compounds of Tl, Pb, Bi, Po or At can be far off, and in our tests on two lead chalcogenides were about four times the measured ones or more."}, "notes": ["A carrier's mass is the harmonic mean over directions.", "The distance to the next band is the least at one k-point, among the states within 0.1 eV of the edge.", "Spin–orbit coupling on its heavy atoms can change the masses markedly.", "Coordinates of k are in the reciprocal axes of the conventional cell.", "The remaining notes are on the crystal's structure and ground state.", "Without spin–orbit coupling, the gap in r²SCAN+rVV10 of a compound of Pb, Bi or Po can be far wider than the real one, as it is in PbTe and Bi₂Te₃.", "With spin–orbit coupling a gap in r²SCAN+rVV10 is usually too narrow, so it needn't be nearer the real one than the gap without."], "structure": {"cell": {"a": 16.015, "b": 4.721, "c": 8.059, "beta": 116.21}, "sites": [["K", "4i", 0.4721, 0, 0.2476], ["Pb", "4i", 0.1952, 0, 0.2684], ["Te", "4i", 0.1538, 0, 0.602], ["Se", "2a", 0, 0, 0]], "relaxed_in": "r²SCAN+rVV10", "starting_structure": "a calculated one from the Alexandria database"}, "values": {"electron_mass_mₑ": 0.47, "electron_masses_by_direction_mₑ": {"at 11° from c": 0.22, "at 11° from the normal to the bc plane": 0.83, "along b": 2.1}, "electron_density_of_states_mass_mₑ": 0.69, "effective_density_of_conduction_states_at_300_K_per_cm3": 1.5e+19, "conduction_bottom_at": "zone-boundary point k = (0, 0, 0.5)", "distance_to_the_next_conduction_band_eV": 0.43, "hole_mass_mₑ": 0.41, "hole_masses_by_direction_mₑ": {"at 19° from the normal to the bc plane": 0.18, "along b": 0.88, "at 19° from c": 1.9}, "hole_density_of_states_mass_mₑ": 1.0, "effective_density_of_valence_states_at_300_K_per_cm3": 2.6e+19, "valence_top_at": "near k = (0.97, 0.09, 0.02)", "distance_to_the_next_valence_band_eV": 0.96}, "ground_state": {"method": "r²SCAN+rVV10", "program": "dft", "energy_above_hull_meV_per_atom": 94, "magnetic_order": "none"}, "run_times": {"this_property": ["r²SCAN+rVV10 single point with band energies, 6 runs (7 atoms, 96 k-points): from 7 s (bands at 58 k-points) to 15 s (bands at 320 k-points) on 16 vCPUs, summing to 60 s.", "r²SCAN+rVV10 single point with band energies (7 atoms, 96 k-points, bands at 1 k-point): 10 s on 4 vCPUs (Intel Xeon).", "BoltzTraP2, band interpolation and Boltzmann transport (7 atoms, 3 bands, 645 irreducible k-points): 21 s on 4 vCPUs (AMD EPYC).", "Together these used 18 vCPU-minutes."]}}